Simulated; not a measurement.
{"step": "Al(N(CH3)2)(acac)* → Al(acac)* + N(CH3)2*", "abbreviations": {"acac": "acetylacetonate, C5H7O2"}, "face": "CoAl(110)", "about": "Part of a network of reactions for the thermal atomic layer deposition of CoAl on itself. The slab was cut from the crystal at rev-vdW-DF2's lattice (a = 2.839 Å), and is 6.2 Å thick, with its lowest 50% of atoms held and Al and Co outermost. It's the face that NiAl and RhAl have lowest in rev-vdW-DF2, and its surface energy is 5% above that of CoAl's own lowest, (210), at the middle of the film's range of chemical potentials. In rev-vdW-DF2's tests of this slab with Cl, CO and an adatom, a finer k-mesh than the energies' moved an energy of adsorption by up to 0.02 eV (0.8%), a wider cell (where the site was the same) by 0.006 eV (0.3%), and more held layers by 0.04 eV (1.9%), where the percentages are of those energies' mean size. The clean slab has no moment in rev-vdW-DF2, but r²SCAN+rVV10 has a magnetic state that is 41 meV an atom lower, which isn't used.", "method": "Plane-wave PAW DFT in our DFT code. rev-vdW-DF2 made the structures and vibrations, from starts that learned potentials proposed, and r²SCAN+rVV10, optB88-vdW and RPBE are single points on those structures. optB88-vdW is close kin to rev-vdW-DF2, so their agreement shows little, and RPBE has no dispersion, so it binds large fragments too weakly. A star marks what is adsorbed. Each fragment is alone in its cell on a clean face, where a film that grows is crowded and rough. Energies are electronic, with no zero-point energy unless they say so. The slab is Al56Co56, with its lowest 56 atoms held, in a cell of 1.60 nm² by 25 Å, with a dipole correction. Its k-mesh is 2×2 shifted for structures and 2×2 shifted for energies, which are extrapolated from a Gaussian smearing of 0.2 eV. Each energy had a search for lower electronic states. rev-vdW-DF2's also tested for a magnet, and the other methods have spin only where it found one. Wavenumbers are with the slab held still, so by the reduced mass the stretch of a bond to one of its atoms is too low, by up to about half where that atom is much the lighter. Reactants and products are each at their lowest found, and apart, from runs that aren't among those timed here. Atoms count as bonded within 1.22 times the sum of their covalent radii plus 0.1 Å, and hollows of different stacking aren't told apart.", "search": "The learned potential PET-MAD began 18 scans and 40 guesses with the bonds half made, and refined the lowest, which it also tried at 24 other places. Another learned potential climbed from 32 copies of the lowest tops. DFT tried 4 of the lowest paths, and a lower one may exist. Moves between sites and conformers are taken to be faster than the step. One calculator jumped between all these structures, which is the likely cause of any warning on its trajectory's energy.", "known_errors": ["Against 15 barriers of small molecules on Ru, Rh, Ir and NiAl, derived from measurements (three are those of functionals that match molecular beams, one of them RPBE), the mean absolute error was 0.41 eV (46% of the mean size) in rev-vdW-DF2, 0.50 (55%) in r²SCAN+rVV10, 0.35 (39%) in optB88-vdW and 0.16 (18%) in RPBE. On average rev-vdW-DF2 put the 7 from the gas 0.56 eV (77%) too low, the 5 splittings on the surface 0.29 eV (31%) too low and the 3 recombinations 0.28 eV (22%) too high. In rev-vdW-DF2, 29 differences between them of over 0.2 eV (0.87 on average) were 58% off, and 86% had the right sign. So rev-vdW-DF2 missed our pass mark (0.2 eV and 25%, with differences under 50% off and 85% right in sign). RPBE met it. Trends between faces are barely tested. No measured case had a halogen, a precursor or a large ligand, or was on Mo or a silicide.", "In all 26 whole reactions that were checked against tabulated enthalpies (of metal halides, carbonyls and RuO₄), all four methods put the way from the gaseous precursor to the film too far uphill, by a mean 1.6 to 1.9 eV a molecule (47% to 57% of the mean size). Their spread doesn't show this error, and how it's shared among the steps is unknown.", "A random 162 steps were searched again on PET-MAD alone, about three times as hard and from another seed. In rev-vdW-DF2 its top was over 0.1 eV lower (about 14% of a typical barrier) in 24, and that much higher in 11. Only 10 of the lower ones were converged saddles that lead to the products, and those were at most 0.5 eV lower.", "As a test of the program alone, VASP made r²SCAN+rVV10 single points on the same structures for 1099 steps of smaller fragments without spin. Its barriers differed from our DFT code's by a mean 0.004 eV (0.6% of their mean size), and by at most 0.03."], "outcome": "The top is a saddle that was converged on DFT's forces, with a negative curvature along its mode. DFT relaxations from its two sides gave the structures before and after it. Those could stop at 0.05 eV/Å, so either may be a shelf and no true minimum.", "top_above_the_reactants_eV": {"rev-vdW-DF2": 0.88, "r²SCAN+rVV10": 0.79, "optB88-vdW": 0.98, "RPBE": 0.99, "range": "0.20 eV, 22% of their mean size (0.19 eV without RPBE)"}, "reaction_energy_eV": {"rev-vdW-DF2": 0.4, "r²SCAN+rVV10": 0.26, "optB88-vdW": 0.54, "RPBE": 0.37, "range": "0.28 eV, 71% of their mean size (0.28 eV without RPBE)", "signs": "agree"}, "rates": {"about": "By transition-state theory, at kT/h over the highest in free energy of the top and the two sides, with no tunnelling, diffusion or count of equivalent paths. Where two fragments meet, a constant is per site, and is to be multiplied by both coverages. The adsorbate's atoms vibrate harmonically on a rigid slab, with imaginary modes and those under 50 cm⁻¹ raised to that, which understates the entropy of what is loosely bound.", "°C": [200, 300, 400], "forward": {"rev-vdW-DF2_zero_point_change_to_the_top_eV": -0.05, "rev-vdW-DF2_prefactor_over_the_top_at_300_°C_per_s": "3.7e+12", "log10_rate_constant_per_s": {"rev-vdW-DF2": [3.7, 5.2, 6.4], "r²SCAN+rVV10": [4.6, 6.1, 7.0], "optB88-vdW": [2.6, 4.3, 5.6], "RPBE": [2.5, 4.3, 5.6], "range": [2.1, 1.8, 1.4], "range_without_RPBE": [2.0, 1.8, 1.4]}}, "backward": {"rev-vdW-DF2_zero_point_change_to_the_top_eV": -0.01, "rev-vdW-DF2_prefactor_over_the_top_at_300_°C_per_s": "3.2e+12", "log10_rate_constant_per_s": {"rev-vdW-DF2": [7.5, 8.4, 9.0], "r²SCAN+rVV10": [6.9, 7.9, 8.6], "optB88-vdW": [7.9, 8.7, 9.3], "RPBE": [5.9, 7.1, 7.9], "range": [2.0, 1.6, 1.4], "range_without_RPBE": [1.0, 0.8, 0.7]}}}, "in_rev-vdW-DF2": {"apart": {"Al(N(CH3)2)(acac)*": "Al to 1 Al and 1 Co; N to 1 Al", "Al(acac)*": "Al to 2 Al and 2 Co", "N(CH3)2*": "N to 1 Al and 1 Co; H to 1 Co"}, "along_the_path": {"before": {"eV_against_the_top_on_the_structures_mesh": -0.81, "parting_Al1–N20_Å": 1.91, "bonded": "Al to 2 Al and 2 Co; N to 1 Co"}, "top": {"eV_against_the_top_on_the_structures_mesh": 0.0, "parting_Al1–N20_Å": 2.53, "bonded": "Al to 2 Al and 2 Co; N to 1 Al and 1 Co"}, "after": {"eV_against_the_top_on_the_structures_mesh": -0.08, "parting_Al1–N20_Å": 3.13, "bonded": "Al to 2 Al and 2 Co; H to 1 Co; N to 1 Al and 1 Co"}}, "at_the_top": {"bonds_to_the_slab_Å": {"Al1–Co(s)": [2.36, 2.4], "Al1–Al(s)": [2.77, 2.89], "N20–Al(s)": [2.04], "N20–Co(s)": [2.23]}, "own_bonds_Å": {"C2–C6": 1.49, "Al1–O7": 1.84, "C6–O7": 1.3, "C6–C8": 1.41, "C8–C10": 1.4, "C10–C11": 1.49, "Al1–O15": 1.84, "C10–O15": 1.3, "C16–N20": 1.48, "N20–C21": 1.49}, "bader_charge_e": 0.29, "bader_charges_e": {"Al1": 1.98, "C2": 0.02, "C6": 0.72, "O7": -1.3, "C8": -0.05, "C10": 0.7, "C11": 0.01, "O15": -1.31, "C16": 0.29, "N20": -1.31, "C21": 0.26}, "work_function_eV": {"clean": 5.01, "with_it": 3.76}, "d_band_centre_of_the_bonded_atoms_when_clean_eV": -0.72, "largest_move_of_a_slab_atom_Å": 0.18, "wavenumbers_cm-1": "58i 25 30 37 85 93 116 123 135 152 160 169 189 196 218 236 266 271 303 347 369 388 410 471 525 531 601 632 687 787 853 931 936 993 999 1007 1010 1014 1063 1078 1118 1167 1169 1285 1335 1345 1349 1351 1380 1401 1405 1411 1418 1425 1427 1432 1452 1504 1524 2715 2878 2900 2906 2924 2938 2946 2957 2991 3002 3056 3057 3121", "structure_Å": "Al1 0.00 0.00 1.82; C2 -1.79 -2.45 4.50; H3 -2.49 -2.30 5.33; H4 -2.30 -3.00 3.69; H5 -0.94 -3.07 4.82; C6 -1.30 -1.16 3.93; O7 -0.28 -1.26 3.13; C8 -1.95 0.06 4.20; H9 -2.81 0.05 4.86; C10 -1.48 1.29 3.73; C11 -2.14 2.58 4.08; H12 -1.39 3.31 4.40; H13 -2.91 2.46 4.86; H14 -2.60 2.98 3.16; O15 -0.46 1.39 2.92; C16 2.92 1.63 2.49; H17 3.12 2.47 1.77; H18 3.86 1.45 3.05; H19 2.14 1.99 3.18; N20 2.50 0.41 1.78; C21 2.63 -0.71 2.76; H22 2.29 -1.67 2.33; H23 2.06 -0.51 3.68; H24 3.69 -0.84 3.03; Al(s) -1.09 1.70 -0.08; Al(s) 1.25 -1.71 -0.15; Co(s) 1.28 0.84 -0.04; Co(s) -1.03 -0.78 -0.16; Al(s) 3.59 -0.02 0.11"}}, "notes": ["Whatever has over nine atoms other than H is in a wider cell than the rest. Each energy is taken against its own cell's clean slab."], "run_times": ["a search for a fragment's poses with the learned potential PET-MAD (136 atoms): 1,164 s on 16 vCPUs (AMD EPYC).", "a search for a step's saddles with the learned potential PET-MAD (136 atoms): 2,122 s on 16 vCPUs (Intel Xeon).", "rev-vdW-DF2 search for a saddle and its ends in our DFT code, with the learned potential PET-MAD choosing the steps, 2 runs (136 atoms): 1,501 to 2,780 s each on 16 vCPUs (AMD EPYC, Intel Xeon).", "rev-vdW-DF2 relaxation of a slab in our DFT code (112 atoms): 90 s on 16 vCPUs (AMD EPYC).", "rev-vdW-DF2 single point on a slab in our DFT code, with a search for lower electronic states, 3 runs (112 to 136 atoms): 39 to 2,768 s each on 16 vCPUs (AMD EPYC, Intel Xeon).", "r²SCAN+rVV10 single point on a slab in our DFT code, with a search for lower electronic states, 2 runs (112 to 136 atoms): 229 to 285 s each on 16 vCPUs (AMD EPYC, Intel Xeon).", "optB88-vdW single point on a slab in our DFT code, with a search for lower electronic states, 2 runs (112 to 136 atoms): 51 to 59 s each on 16 vCPUs (AMD EPYC).", "RPBE single point on a slab in our DFT code, with a search for lower electronic states, 2 runs (112 to 136 atoms): 35 to 37 s each on 16 vCPUs (AMD EPYC).", "searches for saddles and their ends with a learned potential, and not DFT (136 atoms): 22 s on one shared H100.", "rev-vdW-DF2 force constants of an adsorbate by finite differences in our DFT code, 4 runs (136 atoms): 834 to 3,050 s each on 16 vCPUs (AMD EPYC, Intel Xeon)."]}